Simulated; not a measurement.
{"formula": "CaSc2TiO6", "space_group": "R3", "property": "point defect", "of": {"defect": "Li on Ca's site"}, "method": {"name": "DD-RSH-CAM supercell at one k-point, with the atoms held where r²SCAN left them after a search in PBEsol, and corrected for its size", "program": "VASP 6.6.1, with our DFT code for the band gap and the permittivities, and pydefect 0.10.1 for the correction", "known_error": "Four deep acceptors' levels were 0.4 to 1.2 eV deeper than measured."}, "notes": ["Charges from +1 to −1 were calculated, in a supercell of 60 atoms whose images lie 9.5 Å apart. There, at one mean-value k-point, away from Γ, VASP relaxed nine defect structures with PBEsol, and then, with r²SCAN, the best at each charge that the defect held. A relaxation stops, often at its first step in the second functional, once it is predicted to gain under 4 meV more in the first or 8 meV in the second, and that gain is counted. One that runs out of steps may have up to 50 meV left. The size correction (after Kumagai and Oba) uses a static permittivity of 21 to 22 by axis.", "VASP then ran DD-RSH-CAM on three of the defect's structures and on the perfect cell, with the atoms held. Those are the states that were stable in r²SCAN or might become so, and the hybrid hasn't tested any other charge. The valence-band top is the perfect cell's highest level, moved by r²SCAN's step from its k-point to the true top, and the gap of 6.6 eV is DD-RSH-CAM's by our DFT code. DD-RSH-CAM's share of exact exchange falls from 100% at short range to 22% at long range, which is the inverse of the crystal's electronic permittivity, and is half way between at 0.3 Å. Where a band edge is made of d levels whose shell isn't full, DD-RSH-CAM's gap can be far too wide: by 1 to 3 eV in the monoxides from MnO to NiO (Liu et al., 2020, J. Phys.: Condens. Matter 32, 015502). In our tests it is 0.7 eV too wide in TiO₂, whose shell is empty, and in LiCoO₂, whose cobalt has no moment, it is 6.5 eV where HSE06 gives 4.2.", "This Li has no valence electron left to give once the defect's charge is −1, so at +1 the further holes are on the host's atoms. Only the nearest neighbours are listed, so longer bonds may be left out.", "The remaining notes are on the crystal's structure and ground state.", "In a wide-gap oxide of Ti, V, Nb, Ta, Mo or W, the gap in r²SCAN is typically 0 to 15% below the measured edge of absorption, by our tests."], "caution": "Some of these results are doubtful; see the notes after them.", "structure": {"cell": {"a": 5.356, "c": 14.302}, "sites": [["Ca", "3a", 0, 0, 0], ["Sc", "3a", 0, 0, 0.2195], ["Sc", "3a", 0, 0, 0.7236], ["Ti", "3a", 0, 0, 0.5177], ["O", "9b", 0.0182, 0.3345, 0.1246], ["O", "9b", 0.0786, 0.7088, 0.2828]], "relaxed_in": "r²SCAN", "starting_structure": "a calculated one from the Alexandria database"}, "values": {"host_band_gap_eV": 6.64, "stable_charges": [1, 0, -1], "transition_levels": [{"charges": "+1/0", "above_valence_band_eV": 1.82, "below_conduction_band_eV": 4.82}, {"charges": "0/-1", "above_valence_band_eV": 1.84, "below_conduction_band_eV": 4.81}]}, "ground_state": {"method": "r²SCAN", "program": "our DFT code", "energy_above_hull_meV_per_atom": 74, "magnetic_order": "none"}, "notes_on_the_results": {"notes": ["As the Fermi level rises through the gap, the defect's charge goes from +1 to 0, then −1. (+1/0) lies 1.82 eV above the valence-band top and 4.82 eV below the conduction-band bottom. (0/−1) lies 1.84 eV above the valence-band top and 4.81 eV below the conduction-band bottom.", "Counting from the valence-band top, the study from r²SCAN's energies, in HSE06's gap of 5.2 eV, has (+1/0) unsettled at 0.80 eV; (0/−1) at 1.02 eV. That puts (0/−1) 4.19 eV below HSE06's conduction-band bottom. That study's energy at a charge of 0 isn't plain r²SCAN's, whose self-interaction tends to spread a carrier. The trapped hole's energy is taken from its orbital, as calculated in the same structure without that carrier.", "At a charge of −1, it has 3 O at 1.99 Å, where Ca had 6 O at 2.24 to 2.49 Å (of which 3 O are now 2.92 Å away), and lies 0.5 Å off the site. At a charge of 0, with one unpaired electron and 75% of the atoms' spin on one O, it has 3 O at 1.95 Å, where Ca had 6 O at 2.24 to 2.49 Å (of which 3 O are now 2.73 to 2.93 Å away), and lies 0.4 Å off the site. At a charge of +1, it has 4 O at 1.93 to 2.50 Å, where Ca had 6 O at 2.24 to 2.49 Å (of which 2 O are now 2.89 to 2.93 Å away), and lies 0.4 Å off the site, and one O atom has moved 0.8 Å off its site, and two O have formed a bond of 1.50 Å.", "At a charge of +1, DD-RSH-CAM leaves a force of 0.9 eV/Å, net of any in the perfect cell, on an atom, so that state might gain up to some tenths of an eV by relaxing. With self-interaction taken out, the study in r²SCAN traps a hole 1.02 eV from the valence-band top, at a charge of 0. Methods can differ by half an eV or more on such a carrier, even on one structure.", "The charge 0 is stable by only 0.01 eV, which is within this method's error, so it may not be stable at all. In the study in r²SCAN, the last hole at a charge of +1 is bound hardly more deeply, if at all, than one that traps itself in the perfect crystal, which gains 0.67 eV with its self-interaction avoided. So it may belong or pass to the host, and that charge may not be stable."]}, "run_times": {"this_property": ["Our DFT code, r²SCAN DFPT permittivity and Born charges with their ground state (10 atoms, 98 k-points, further k-points of its own for the field's response): 5 s on 16 vCPUs (AMD EPYC).", "Our DFT code, RPA@r²SCAN dielectric matrix at one q-point with its ground state (10 atoms, 4 k-points, 1,063 empty bands, 150 eV screening cutoff): 12 s on 16 vCPUs (Intel Xeon).", "Our DFT code, DD-RSH-CAM single point (10 atoms, 50 k-points): 11 s on 16 vCPUs (AMD EPYC).", "Our DFT code, DD-RSH-CAM's screened stand-in single point with band energies (10 atoms, 50 k-points, bands at 3 k-points): 86 s on 16 vCPUs (Intel Xeon).", "Our DFT code, r²SCAN single point (10 atoms, 98 k-points): 8 s on 4 vCPUs (Intel Xeon).", "Our DFT code, HSE06 single point with band energies (10 atoms, 50 k-points, bands at 3 k-points): 33 s on 16 vCPUs (AMD EPYC).", "Our DFT code, r²SCAN single point with band energies (10 atoms, 196 k-points, bands at 4 k-points): 16 s on 4 vCPUs (AMD EPYC).", "Our DFT code, r²SCAN DFPT Γ-point phonons, permittivity and Born charges with their ground state (10 atoms, 98 k-points, further k-points of its own for the field's response): 20 s on 16 vCPUs (AMD EPYC).", "pydefect, finite-size charge corrections, 16 runs: 2 to 3 s each on 4 vCPUs (AMD EPYC), summing to 37 s.", "Its runs, timed or not, include those on the perfect crystal, and the semilocal search for the defect's structures."]}}